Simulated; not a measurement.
{"formula": "Hf2Ir3Al", "space_group": "P6_3/mmc", "property": "Bader charges", "method": {"name": "r²SCAN, with Bader's analysis of the density", "program": "our DFT code", "known_error": "In our tests on over 100 crystals, our DFT code's and VASP's mean charges of an element differed by 0.01 e in the median, and by about 0.3 e at most, in perchlorates, where our DFT code's match a calculation with all the electrons."}, "notes": ["A Bader charge is not an oxidation state: in a salt it's usually smaller, and in an alloy it also counts how the atoms share the space.", "Our own script averages the atoms' charges, and gives any maximum of the density on a bond between two like atoms of a non-metal or metalloid to those atoms.", "Electrons between the atoms, as in an electride, count as an atom's unless the density has a maximum there.", "The values leave out spin–orbit coupling."], "values": {"mean_charges_e": {"Hf": 1.73, "Ir": -1.84, "Al": 2.07}, "mean_basin_volumes_Å3": {"Hf": 13.3, "Ir": 22.0, "Al": 5.1}}, "structure": {"cell": {"a": 5.379, "c": 7.808}, "sites": [["Hf", "4f", "1/3", "2/3", 0.057], ["Ir", "6h", 0.8304, 0.6608, 0.25], ["Al", "2a", 0, 0, 0]], "relaxed_in": "r²SCAN", "starting_structure": "a calculated one from the Open Quantum Materials Database"}, "ground_state": {"method": "r²SCAN", "program": "our DFT code", "energy_above_hull_meV_per_atom": 87, "magnetic_order": "none"}, "run_times": {"this_property": ["Our DFT code, r²SCAN single point with Bader charges (12 atoms, 567 k-points): 51 s on 4 vCPUs (Intel Xeon)."]}}